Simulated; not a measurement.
{"material": "amorphous Si₄₉Al₁₇B₁₇Mg₁₇ oxide", "nominal_atomic_percent": {"Al": 6.39, "B": 6.39, "Mg": 6.39, "O": 62.41, "Si": 18.42}, "how_its_cells_were_made": "The learned potential PET-MAD-S 1.6 cooled 6 melts of about 99 atoms (starting temperature 3900 to 4300 K) at 110 to 120 K/ps, with its pressure corrected to DFT's, to 45% of their starting temperature, and then to 300 K in a few ps. VASP, in r²SCAN+rVV10 without spin, then relaxed each glass's atoms and volume at 0 K. Springs kept the hot anions from pairing. So fast a quench leaves more disorder than a real glass has, and the composition may really crystallise or unmix.", "caution": "Some of these results are doubtful; see the notes after them.", "cells": 6, "density": {"method": "The volume that VASP's r²SCAN+rVV10 gave after the learned potential's quench.", "known_error": "It was 4% from the measured density (root mean square) in 45 oxide glasses and dense films.", "g_per_cm3": 2.5}, "thermal_conductivity": {"method": "Calculated by the harmonic theory of Allen and Feldman, in r²SCAN+rVV10 without spin, by our plane-wave PAW DFT code. That relaxed each cell's atoms again at its volume, to 0.003 eV/Å, and found its force constants by perturbation theory, at 500 eV and Γ. They were interpolated to 4×4×4 wavevectors, with the long-ranged forces of the Born charges. A mode's diffusivity sums its couplings to the others by the heat flux, and we gave that sum's delta function a Gaussian's standard deviation of 1.5 to 1.6 meV, which is four spacings of the lower half of the modes. The modes have Bose–Einstein statistics, and the structure is frozen at every temperature. Anharmonicity, the long free paths of sound waves, any electrons' heat and a film's interfaces are left out.", "known_error": "It usually reads low, and it failed its check on films. For about 55 bulk oxide glasses at room temperature, it gave a median 0.8 of the measured value, and 0.65 to 1.1 for eight in ten. About a quarter of those were measured as diffusivities, which we multiplied by our own heat capacities. For 19 oxide and nitride films the median was 0.8 too, but that range was 0.5 to 1.6, and it predicted the changes between one laboratory's films no better than assuming none. In–Zn and In–Ga–Zn oxides read 0.45 to 0.75, and no oxide of Hf or Zr could be checked. Other temperatures are nearly unchecked, and the cold values can be much lower still, as Si₃N₄'s was at 100 K.", "numerical_tests": "In tests on three to fourteen oxide cells each, other k-points, a higher cutoff or HSE06 moved the value at 300 K by under 2%. Twice the atoms moved Al₂O₃'s by 2%, and SiO₂'s by −1 ± 8%. VASP's force constants, with our own sum, agreed within 3% in two cells.", "at_300_k_w_per_m_k": 0.922, "its_standard_error_over_the_cells": 0.004, "by_cell_at_300_k_w_per_m_k": {"1": 0.937, "2": 0.917, "3": 0.918, "4": 0.918, "5": 0.931, "6": 0.912}, "thermal_diffusivity_at_300_k_mm2_per_s": 0.468, "by_temperature_w_per_m_k": {"100 K": 0.45, "150 K": 0.635, "200 K": 0.763, "250 K": 0.855, "300 K": 0.922, "400 K": 1.01, "500 K": 1.07, "600 K": 1.1}}, "minimum_thermal_conductivity": {"method": "Cahill and Pohl's formula, for comparison, with the speeds of sound from Voigt's averages of VASP's r²SCAN+rVV10 elastic constants. For those a learned potential proposed how the ions follow a strain.", "known_error": "For about 75 oxides and nitrides, the value at 300 K was a median 1.0 times the measured one, and 0.7 to 1.6 for eight in ten. Such cells' Young's moduli average about a fifth under the measured ones, so the speeds are probably a tenth low.", "longitudinal_and_transverse_speeds_km_per_s": [6.06, 3.47], "at_300_k_w_per_m_k": 1.1, "at_high_temperature_w_per_m_k": 1.3}, "thermodynamics": {"method": "Our harmonic sums over the same r²SCAN+rVV10 modes of our DFT code, at constant volume.", "known_error": "They weren't checked against measurements. They leave out anharmonicity, expansion, the glass transition and the configurational entropy.", "heat_capacity_j_per_g_k": {"100 K": 0.28, "150 K": 0.443, "200 K": 0.58, "250 K": 0.694, "300 K": 0.789, "400 K": 0.932, "500 K": 1.03, "600 K": 1.09}, "vibrational_entropy_at_300_k_j_per_k_and_mole_of_atoms": 14.3, "zero_point_energy_mev_per_atom": 102.0}, "vibrations": {"method": "Our sums over the same harmonic r²SCAN+rVV10 modes and Allen–Feldman diffusivities of our DFT code, with the cells pooled. A participation ratio is 1 where all atoms share a mode's energy equally.", "known_error": "They weren't checked against measurements. In four cells of various glasses, VASP's wavenumbers agreed within about 5 cm⁻¹ (root mean square). So small a cell describes the lowest band poorly, and overstates a localised mode's participation ratio.", "columns": ["per cent of the modes", "their mean diffusivity in mm²/s", "per cent of the conductivity at 300 K", "their mean participation ratio at Γ", "per cent of the infrared intensity at Γ, by the Born charges of every cell"], "by_wavenumber_per_cm": {"0 to 100": [5.6, 0.839, 16.6, 0.41, 0.2], "100 to 200": [12.1, 0.664, 27.2, 0.46, 1.2], "200 to 300": [12.7, 0.543, 21.6, 0.43, 2.3], "300 to 400": [12.6, 0.428, 15.2, 0.45, 5.3], "400 to 500": [10.9, 0.327, 8.7, 0.43, 8.8], "500 to 600": [8.0, 0.258, 4.2, 0.36, 5.8], "600 to 700": [6.9, 0.225, 2.6, 0.28, 5.5], "700 to 800": [6.3, 0.21, 1.8, 0.27, 6.0], "800 to 900": [4.4, 0.103, 0.5, 0.16, 7.3], "900 to 1000": [4.3, 0.109, 0.4, 0.1, 12.0], "1000 to 1100": [6.7, 0.161, 0.6, 0.15, 17.9], "1100 to 1200": [4.8, 0.199, 0.4, 0.13, 11.3], "1200 to 1300": [1.8, 0.15, 0.1, 0.06, 4.8], "1300 to 1400": [1.1, 0.123, 0.0, 0.04, 4.5], "1400 to 1500": [1.2, 0.062, 0.0, 0.03, 5.0], "1500 to 1600": [0.6, 0.075, 0.0, 0.03, 1.9], "2000 to 2100": [0.1, 0.032, 0.0, 0.02, 0.3]}}, "dielectric_response": {"method": "Perturbation theory in r²SCAN+rVV10 by our DFT code, on a shifted 2×2×2 mesh, with the ions' part from the harmonic modes at Γ. One soft mode can dominate that part in a cell, so these are medians over every cell.", "known_error": "These weren't themselves checked against measurements. In 356 oxide cells both constants were a median 2% above those of a method in VASP, whose static constant erred by about 25% against measured oxides. That one was 1.6 to 1.8 times too high for five of nine films with much La or Zr, and only 0.4 to 0.6 of the four highest measured constants, those of Nb₂O₅, SrTa₂O₆, LaLuO₃ and a bismuth borate.", "electronic_dielectric_constant": 2.37, "static_dielectric_constant": 5.7, "mean_born_charges_e": {"Al": 2.75, "B": 2.14, "Mg": 2.03, "O": -1.64, "Si": 3.15}}, "notes_on_the_results": {"caution": ["In these cells, as last relaxed in r²SCAN+rVV10 by our DFT code, boron has only two neighbours within 2 Å at 1 of 38 sites. The learned potential's fast quench often leaves such atoms, which a real glass needn't have. In r²SCAN+rVV10, cells with them typically have a harmonic mode at 1,800 to 2,100 cm⁻¹, which cells without them lack."]}, "run_times": ["r²SCAN+rVV10 relaxation, perturbation theory with a field and Allen–Feldman sums in our DFT code, 6 runs (96 to 101 atoms): 333 to 463 s each on 16 vCPUs (AMD EPYC)."]}